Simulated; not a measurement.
{"formula": "LiErSe2", "space_group": "R-3m", "property": "band gap", "method": {"name": "HSE06, without phonons or spin–orbit coupling", "program": "our DFT code", "known_error": "In our tests on six semiconductors with 4f electrons in the core, HSE06's gap was narrower than the measured one, mostly an edge of absorption, by 0.35 eV on average and by up to 0.6."}, "notes": ["HSE06's band edges were sought on its k-mesh, at points where the ground state's bands lie at or near their edges, and where its own levels pointed to a narrower gap. So a place that symmetry doesn't fix is usually taken from those bands, and is only rough.", "Real 4f levels can lie within the gap, and absorb light below it.", "Coordinates of k are in the reciprocal axes of the conventional cell.", "The remaining notes are on the crystal's structure and ground state.", "Er is calculated as trivalent, with its 4f electrons held in the core, so their moment and levels are left out. Its PAW file is pslibrary's, regenerated with an added f projector that was set by agreement with VASP."], "caution": "The crystal's structure or ground state is in some doubt; see the notes after the results.", "structure": {"cell": {"a": 4.019, "c": 19.422}, "sites": [["Li", "3a", 0, 0, 0], ["Er", "3b", 0, 0, 0.5], ["Se", "6c", 0, 0, 0.2498]], "relaxed_in": "r²SCAN", "starting_structure": "a calculated one from the Materials Project"}, "values": {"band_gap_eV": 2.43, "gap_type": "indirect", "valence_top_at": "near k = (0.04, 0.04, 0)", "conduction_bottom_at": "zone-boundary point k = (0, 0.5, 1)", "least_direct_gap_eV": 3.73, "least_direct_gap_at": "near k = (0, 0.4, 1.14)"}, "ground_state": {"method": "r²SCAN", "program": "our DFT code", "energy_above_hull_meV_per_atom": 0, "band_gap_eV": 2.04, "magnetic_order_without_4f_moments": "none"}, "notes_on_the_results": {"notes": ["The remaining notes are on the crystal's structure and ground state.", "Learned potentials relaxed some other structures of this formula and put them higher, and DFT didn't calculate them, so one may still be lower."]}, "run_times": {"this_property": ["Our DFT code, HSE06 single point with band energies (4 atoms, 108 k-points, bands at 5 k-points): 31 s on 16 vCPUs (AMD EPYC)."]}}